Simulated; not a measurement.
{"formula": "Ba2Ag2Br", "space_group": "R-3m", "property": "optical response and colour of a metal", "method": {"name": "r²SCAN+rVV10", "program": "dft", "known_error": "In our tests on 21 metals, its reflectance near 633 nm missed the measured one by 4 percentage points in the median, but by 19 to 28 in copper, TiN and AuAl₂, and in an earlier test by 38 in VN."}, "notes": ["The spectrum is that of independent particles, without local fields or spin–orbit coupling. The free electrons' damping isn't calculated, but taken as 0.1 eV. The transitions between bands are smeared by 0.1 eV, and their lifetimes, which would smooth peaks and dips, are left out.", "A reflectance is a flat surface's at normal incidence, and the colour is that of its mirror reflection in daylight. They and ε are means over polarisations. The film is free-standing and has that mean ε, and the sunlight is AM1.5G. The sphere is far smaller than the wavelength, and a value for a range is a mean over photon energy.", "r²SCAN+rVV10 puts the filled d bands of Ag too high, so any transitions from them begin too low, in a true metal by some tenths of an eV.", "The lowest plasmon is taken as the first energy at which ε₁ rises through zero with an ε₂ under 2, or under 5 if that zero is sharp."], "structure": {"cell": {"a": 4.722, "c": 26.158}, "sites": [["Ba", "6c", 0, 0, 0.4172], ["Ag", "6c", 0, 0, 0.1687], ["Br", "3a", 0, 0, 0]], "relaxed_in": "r²SCAN+rVV10", "starting_structure": "a calculated one from the Alexandria database"}, "values": {"unscreened_plasma_energy_of_free_electrons_eV": 3.21, "least_unscreened_plasma_energy_over_polarisations_eV": 2.13, "polarisation_of_plasmon_and_onset": "across c", "lowest_plasmon_eV": null, "interband_onset_eV": null, "reflectance_percent": {"450 nm": 35, "550 nm": 46, "633 nm": 49, "650 nm": 49}, "permittivity_at_633_nm": {"ε1": -2.5, "ε2": 10}, "interband_ε2": {"0.5 eV": 9.6, "0.75 eV": 16, "1 eV": 11, "1.25 eV": 12, "1.5 eV": 9.2, "2 eV": 9.3, "3 eV": 2.9, "5 eV": 2.8}, "plasmonic_quality_−ε1/ε2_at_633_nm": 0.25, "colour_CIELAB": {"L*": 73, "a*": -2, "b*": 12, "C*": 13}, "sunlight_absorbed_by_an_opaque_piece_percent": 56, "daylight_through_a_10_nm_film_percent": 51, "width_of_hyperbolic_range_eV": 0.0, "absorption_of_a_small_sphere_in_water_um2_per_um3": {"400 to 700 nm": 39, "700 to 1350 nm": 9.8}, "mean_interband_ε2_from_800_to_2500_nm": 12}, "ground_state": {"method": "r²SCAN+rVV10", "program": "dft", "energy_above_hull_meV_per_atom": 12, "magnetic_order": "none"}, "notes_on_the_results": {"notes": ["The free electrons' plasma energy is 3.21 eV (3.6 across c and 2.1 along c). The plasmon is given for light polarised across c, where the crystal conducts best. That polarisation's ε₁ first rises through zero at 3.58 eV, but with an ε₂ of 2.4 that is too damped to count as a plasmon. With such a loss a zero counts only if its width is under a fifth of its energy, and this one's width is 1.93 eV. That polarisation has no plasmon up to 18 eV. By axis, the lowest plasmons are: none under 8 eV (a zero at 3.58 eV is too damped) across c and 7.01 eV (a zero at 0.56 eV is too damped) along c.", "Up to 8 eV, the mean ε₂ of the transitions between bands has local peaks of 16 at 0.7 eV, 12 at 1.8 eV and 3.9 at 6.3 eV. For light polarised across c, the ε₂ of the transitions between bands is already over 1 at 0.3 eV, the lowest energy that is looked at, so no onset is given.", "At 633 nm, by axis, ε is −4.3 + 9.8i across c and 1.1 + 11i along c. Depending on the polarisation, it reflects 53% across c and 41% along c, a contrast of 12 points.", "Between 0.5 and 5 eV, a small sphere of it in water absorbs with its most prominent peak at 2.80 eV, where its cross-section for each volume is 55 μm² per μm³ and ε is −1.7 + 3.5i for the polarisation that absorbs most. The sphere's plasmon needs ε₁ near −3.5 and a small ε₂.", "From 0.56 eV to 3.58 eV, ε₁ is negative for one polarisation and positive for another, and that is the widest of several such stretches. But to count as hyperbolic it has to be larger in size than ε₂ in both, and no such range is 0.05 eV wide. Within that stretch it comes nearest at 0.89 eV, where ε is −9.4 + 17i across c and 3.7 + 6.9i along c."]}, "run_times": {"this_property": ["r²SCAN+rVV10 single point with independent-particle optics (5 atoms, 400 k-points, 89 bands, k·p interpolation between the k-points): 62 s on 4 vCPUs (Intel Xeon)."]}}